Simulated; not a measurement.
{"formula": "NpH2Br", "space_group": "R-3m", "property": "relaxed structure and formation energy", "method": {"name": "r²SCAN+rVV10", "program": "dft", "known_error": "On compounds of Pa to Cm in our tests, with or without rVV10, it missed over 50 measured formation enthalpies by 0.07 to 0.08 eV per atom and 147 volumes by 2.2% on average."}, "notes": ["A learned potential took the relaxation's first steps, and DFT finished it. No distortion of lower symmetry was looked for, except any that an order of spins or orbitals brings, so the crystal may be unstable against one.", "The values with spin–orbit coupling rest on a further run, with no atom moved and the spins started along c. All the others leave it out. With Pa to Cm we haven't tested the coupling's effect on the formation energy against measurement, and it can differ much between functionals and between programs.", "The hull is built from a list of measured and predicted phases of these elements, in the same method. Most of those were relaxed by a learned potential and then loosely by DFT, which in a few left the potential's cell as it was.", "In our tests the cohesive energies of Th to Cm missed by up to 1 eV per atom.", "The formation energy leaves out zero-point energy, which matters with so much hydrogen.", "A label such as H1 counts that element's sites, in the structure's order.", "The formation energy is relative to α-Np, H₂ molecules and solid Br₂.", "Our list of phases has no other structure of this formula, so none was compared.", "A partly filled 5f shell has several states in r²SCAN, and a calculation can end in one that is up to 0.1 eV per atom above the lowest, with another gap and another ranking of the magnetic orders.", "The moments on neptunium are the spins alone, without the orbital moment, which opposes the spin and is usually as large or larger. The real moments on neptunium, and their order, may be quite different, or they may vanish.", "Neptunium has no stable isotope, so this crystal is radioactive.", "With spin–orbit coupling a gap in r²SCAN+rVV10 is usually too narrow, so it needn't be nearer the real one than the gap without.", "r²SCAN+rVV10 can choose the wrong magnetic order, or give one to a crystal that really has none."], "structure": {"cell": {"a": 3.871, "c": 31.203}, "sites": [["Np", "6c", 0, 0, 0.114], ["H", "6c", 0, 0, 0.1878], ["H", "6c", 0, 0, 0.4541], ["Br", "6c", 0, 0, 0.2833]], "relaxed_in": "r²SCAN+rVV10", "before_relaxation": {"source": "a calculated one, made by putting other elements into a structure from the Materials Project or the Crystallography Open Database and relaxing it with the learned potential PET-OMat", "space_group": "R-3m", "cell": {"a": 3.821, "c": 32.877}, "sites": [["Np", "6c", 0, 0, 0.1182], ["H", "6c", 0, 0, 0.1873], ["H", "6c", 0, 0, 0.4577], ["Br", "6c", 0, 0, 0.2766]]}}, "values": {"formation_energy_eV_per_atom": -1.058, "energy_above_hull_meV_per_atom": 4, "cohesive_energy_eV_per_atom": 3.83, "band_gap_eV": 1.31, "gap_is_direct": false, "least_direct_gap_eV": 1.44, "density_g_per_cm3": 7.85, "volume_Å3_per_atom": 16.87, "magnetic_order": "antiferromagnetic", "kind_of_order_is_decided_in_this_method": true, "net_moment_μB_per_formula_unit": 0.0, "formation_energy_with_spin_orbit_eV_per_atom": -1.015, "band_gap_with_spin_orbit_eV": 1.16, "dimensions_of_bonding": 2, "is_polar": false, "nearest_neighbours_Å": {"Np–H": 2.24, "H–Br": 2.98}, "neighbours": {"Np": "7 H (3 at 2.24, 1 at 2.30 and 3 at 2.44 Å) and 3 Br at 3.00 Å", "H1": "4 Np (1 at 2.30 and 3 at 2.44 Å)", "H2": "3 Np at 2.24 Å", "Br": "1 H at 2.98 Å and 3 Np at 3.00 Å"}, "shortest_distances_of_other_pairs_Å": {"Np–Np": 3.87}, "lowest_mixture_of_other_formulas": [{"formula": "NpH3", "space_group": "Pm-3n", "share_of_atoms": 0.667, "formation_energy_eV_per_atom": -0.618, "structure_is_by_analogy": true}, {"formula": "NpBr3", "space_group": "P6_3/m", "share_of_atoms": 0.333, "formation_energy_eV_per_atom": -1.952, "structure_is_from": "the Materials Project"}], "energy_above_that_mixture_meV_per_atom": 4}, "notes_on_the_results": {"notes": ["Through its 7 H and 3 Br, Np shares faces with 6 Np, and edges with 3 Np.", "The strongest bonds, judged by their lengths, form layers, and the shortest contact between those is Br–Br at 3.84 Å.", "A distortion to a lower symmetry strains the crystal by up to 0.3% and shifts atoms by up to 0.06 Å, which is averaged out in the structure that is given. Before that averaging, Np has 7 H at 2.23 to 2.48 Å.", "The band gap is indirect, from a point near k = (0.07, 0.07, 1.5) to the zone-boundary point k = (0, 0.5, 1). The least direct gap lies at a point near k = (0.19, 0.41, 1). r²SCAN puts the filled 5f levels of neptunium too high and the empty ones too low, so the real gap may be much wider than r²SCAN's. Here k is in the reciprocal axes of the conventional cell."]}, "run_times": {"relaxation_and_ground_state": ["r²SCAN+rVV10 single point, 16 runs (8 atoms, spin-polarised): from 17 s (100 k-points, light settings) to 2.0 min (120 k-points, light settings) on 4 vCPUs (AMD EPYC), summing to 13 min.", "r²SCAN+rVV10 single point, 17 runs (spin-polarised): from 9 s (16 atoms, 100 k-points, light settings) to 5.4 min (32 atoms, 64 k-points, light settings) on 16 vCPUs (AMD EPYC), summing to 25 min.", "r²SCAN+rVV10 relaxation, 8 runs (spin-polarised): from 1.7 min (8 atoms, 432 k-points, 11 steps) to 22 min (32 atoms, 20 k-points, 13 steps) on 16 vCPUs, summing to 39 min.", "r²SCAN+rVV10 relaxation (32 atoms, 75 k-points, spin-polarised, 2 steps): 7.5 min on 32 vCPUs (AMD EPYC).", "r²SCAN+rVV10 relaxation, with its SCF unconverged, 2 runs (32 atoms, spin-polarised): 2.2 min (20 k-points) and 3.1 min (75 k-points) on 16 vCPUs (AMD EPYC).", "r²SCAN+rVV10 single point with band energies, 2 runs (8 atoms, 300 k-points, spin-polarised): 43 s (bands at 38 k-points) and 44 s (bands at 147 k-points) on 16 vCPUs (AMD EPYC).", "r²SCAN+rVV10 single point with band energies (8 atoms, 50 k-points, bands at 13 k-points, spin-polarised): 56 s on 4 vCPUs (AMD EPYC).", "r²SCAN+rVV10+SOC single point with band energies, 2 runs (8 atoms, 50 k-points): 53 s (bands at 13 k-points) and 2.4 min (with a search for the band edges over many further k-points) on 16 vCPUs (AMD EPYC).", "Together these used 25 vCPU-hours."]}}